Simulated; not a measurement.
{"formula": "Ba7TiN6", "space_group": "Pbcn", "property": "orbital make-up of the electronic states", "method": {"name": "r²SCAN, with Löwdin's projections of the states", "program": "our DFT code", "known_error": "In our tests on 61 crystals, our DFT code and VASP agreed within 0.05 eV on a centre and 1 point on a share nine times in ten, but another choice of orbitals often changes a share by 10 to 60% of itself, and typically moves a centre by 0.1 eV, or by 0.3 for an early metal's d and 0.7 for a metal's p."}, "notes": ["Our DFT code projects the states on free atoms' orbitals, made orthogonal by Löwdin's method, and our own script averages over energy, so counts and shares are approximate.", "A shell's centre is the mean energy of the middle 80% of its filled states, over all its element's atoms, and its marks are the means around their 10% and 90% points. Its count includes its share of the bonds, so a formally empty shell has one too.", "What a shell has below the lowest energy that is counted, as in the 2s bands of N, O and F, is left out, so its count can be short.", "Energies are from the valence-band top, and states are counted down to −12 eV, or −17 for Ba 5p. A shell may have gaps between its marks, so its centre is a mean and needn't be a level. Weight in a distant band can pull a mark far out, and the centre too.", "The shares of the highest filled and the lowest empty state are means over any states that are degenerate with them. Those within 0.3 eV can differ, since a flatter band nearby can outweigh that state.", "The rest of the states lies in shells that aren't named, such as most elements' outer s, or in no orbital, as between the atoms. At the lowest empty state it is so large that the named shells are a poor description. Most metals' empty p shells aren't projected on, so their neighbours' counts and shares take in part of that weight.", "The empty d shell of Ba is projected on for the shares, and not for the counts.", "The d shell of Ba is wide enough to take in part of the neighbours' states, so its weight in the filled states can be too high.", "These states are calculated without spin–orbit coupling, which would split Ba 5p.", "The remaining notes are on the crystal's structure and ground state.", "The gap in r²SCAN is typically 20 to 30% too narrow, by our tests."], "structure": {"cell": {"a": 12.416, "b": 6.988, "c": 14.448}, "sites": [["Ba", "4c", 0, 0.0716, 0.25], ["Ba", "8d", 0.0338, 0.2424, 0.5201], ["Ba", "8d", 0.212, 0.4018, 0.1251], ["Ba", "8d", 0.2312, 0.3309, 0.8722], ["Ti", "4c", 0, 0.5788, 0.25], ["N", "8d", 0.0522, 0.419, 0.3507], ["N", "8d", 0.1177, 0.253, 0.7102], ["N", "8d", 0.1637, 0.1036, 0.0008]], "relaxed_in": "r²SCAN", "starting_structure": "a calculated one from the Materials Project"}, "values": {"filled_shells": {"Ba 5p": {"electrons_per_atom": 5.9, "centre_eV": -12.62, "lower_mark_eV": -14.0, "upper_mark_eV": -11.2}, "Ti 3d": {"electrons_per_atom": 2.5, "centre_eV": -1.59, "lower_mark_eV": -5.6, "upper_mark_eV": -0.9}, "N 2p": {"electrons_per_atom": 4.6, "centre_eV": -1.03, "lower_mark_eV": -1.9, "upper_mark_eV": -0.3}}, "shares_within_0.3_eV_of_the_valence_band_top_percent": {"N 2p": 79, "Ba 5d": 13, "Ti 3d": 1, "the rest": 8}, "shares_within_0.3_eV_of_the_conduction_band_bottom_percent": {"Ba 5d": 68, "N 2p": 8, "Ti 3d": 6, "the rest": 18}, "shares_of_the_highest_filled_state_percent": {"N 2p": 83, "Ba 5d": 9, "Ti 3d": 1, "the rest": 7}, "shares_of_the_lowest_empty_state_percent": {"Ba 5d": 42, "N 2p": 6, "Ti 3d": 1, "the rest": 51}}, "ground_state": {"method": "r²SCAN", "program": "our DFT code", "energy_above_hull_meV_per_atom": 35, "magnetic_order": "none"}, "notes_on_the_results": {"notes": ["The highest energy at which Ba 5p holds most of the states is −11.58 eV, with no empty range between that and the next filled states."]}, "run_times": {"this_property": ["Our DFT code, r²SCAN single point with density of states, 2 runs (56 atoms, 36 k-points, 160-point k-mesh for the density of states): 6.7 to 6.8 min each on 16 vCPUs (Intel Xeon).", "Of these, the runs added for the analysis of the shells (methods run: r²SCAN) used 1.8 vCPU-hours.", "Of these, the runs added for the analysis of the band edges (methods run: r²SCAN) used 1.8 vCPU-hours.", "A calculation may also rest on runs that weren't added for it."]}}